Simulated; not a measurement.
{"formula": "Sm2OSeF2", "space_group": "P6_3/m", "property": "band gap under pressure", "method": {"name": "r²SCAN, from cells of slightly less and more volume with the shape and atoms relaxed, at 0 K", "program": "our DFT code", "known_error": "In our tests of r²SCAN on nine mostly stiff crystals without moments, the gap's dE/d ln V was on average 1.0 eV from the measured one and its dE/dP 7 meV per GPa, though a soft crystal's error per GPa can be many times that; none of those tests used our PAW files with 4f in the core."}, "notes": ["With 4f held in the core, the band edges are those of the other electrons, and the real crystal may have a 4f level between them.", "The remaining notes are on the crystal's structure and ground state.", "Sm is calculated as trivalent, with its 4f electrons held in the core, so their moment and levels are left out. Its PAW file is pslibrary's, regenerated with an added f projector that was set by agreement with VASP.", "Sm's empty 4f level may really lie below the conduction band, and narrow the gap.", "The gap in r²SCAN is usually too narrow, unless a real 4f level lies inside it."], "caution": "Some of these results are doubtful; see the notes after them.", "values": {"gap_slope_with_pressure_meV_per_GPa": -7.0, "gap_slope_with_log_volume_eV": 0.65, "least_direct_gap_slope_with_log_volume_eV": 0.57, "hydrostatic_bulk_modulus_GPa": 93.3}, "structure": {"cell": {"a": 13.617, "c": 3.822}, "sites": [["Sm", "6h", 0.0553, 0.2888, 0.25], ["Sm", "6h", 0.1183, 0.6035, 0.25], ["O", "6h", 0.4269, 0.0147, 0.25], ["Se", "6h", 0.4865, 0.2812, 0.25], ["F", "6h", 0.0669, 0.7522, 0.25], ["F", "6h", 0.2088, 0.1072, 0.25]], "relaxed_in": "r²SCAN", "starting_structure": "a calculated one from the Materials Project"}, "ground_state": {"method": "r²SCAN", "program": "our DFT code", "energy_above_hull_meV_per_atom": 0, "band_gap_eV": 3.23, "magnetic_order_without_4f_moments": "none"}, "notes_on_the_results": {"notes": ["With 2% less and more volume (steps of 0.02 in ln V), and the shape and atoms relaxed, the pressure changes by +1.96 and −1.77 GPa, which is a bulk modulus of 93.3 GPa. Each 1% of volume changes a by 0.38% and c by 0.24%.", "The r²SCAN gap changes by −15 meV when squeezed and by +11 meV when stretched, so dE/d ln V is 0.65 eV and dE/dP is −7.0 meV per GPa.", "The least direct gap changes by −12 meV when squeezed and by +11 meV when stretched, so its dE/d ln V is 0.57 eV and its dE/dP is −6.1 meV per GPa.", "A slope of under 1 eV in the volume is within the method's error, so even its sign is unsure."]}, "run_times": {"this_property": ["Our DFT code, r²SCAN relaxation in a fixed cell, 5 runs (36 atoms, 90 k-points): from 36 s (3 steps) to 67 s (5 steps) on 16 vCPUs (AMD EPYC), summing to 4.3 min.", "Our DFT code, r²SCAN single point with band energies, 3 runs (36 atoms, 24 k-points): from 17 s (bands at 31 k-points) to 21 s (bands at 32 k-points) on 16 vCPUs (AMD EPYC), summing to 57 s.", "Together these used 85 vCPU-minutes."]}}